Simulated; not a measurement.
{"formula": "Gd2Si2O7", "space_group": "C2/m", "property": "dielectric response", "method": {"name": "r²SCAN finite displacements for the vibrations and the Born charges, by forces and Berry phases, and HSE06 perturbation theory for the electronic permittivity, at 0 K, in its magnetic order", "program": "dft", "known_error": "In our tests of this method on magnetic insulators in which HSE06 gave a value, most of them with a U, the electronic permittivity was typically 5% from the measured one (12 crystals, whose mean errors reached 10%), and the static one typically 7% (15, many measured at room temperature, whose mean errors reached 21%)."}, "notes": ["Perturbation theory here doesn't take r²SCAN with spin, so the electronic permittivity is HSE06's, on the same structure.", "The indices and the reflectance, at normal incidence, hold well below the gap and above the vibrations, and the polarisability is by Clausius and Mossotti's relation. A single permittivity is a mean over directions, and the single index and the reflectance follow from the mean electronic permittivity. The principal indices are listed lowest first, and the birefringence is their spread.", "Tensors have x along a and y in the plane of a and b, and a Born tensor is that of the atom at its site's listed position, with a row for each direction of the field. An element's sites are numbered in the structure's order.", "The listed frequencies are harmonic, at Γ and transverse, with each degenerate set given once. Stability away from Γ wasn't calculated.", "The remaining notes are on the crystal's structure and ground state.", "The gap in r²SCAN is typically 20 to 30% too narrow, by our tests.", "r²SCAN can choose the wrong magnetic order, or give one to a crystal that really has none."], "caution": "The crystal's structure or ground state is in some doubt; see the notes after the results.", "values": {"static_permittivity": 9.1, "electronic_permittivity": 3.03, "ionic_permittivity": 6.07, "refractive_index": 1.74, "principal_refractive_indices": [1.701, 1.752, 1.769], "birefringence": 0.068, "reflectance_below_the_gap": 0.073, "electronic_polarisability_Å3_per_formula_unit": 14.3, "static_permittivity_tensor": [[9.82, 0, -0.31], [0, 9.02, 0], [-0.31, 0, 8.46]], "electronic_permittivity_tensor": [[3.12, 0, 0.05], [0, 3.07, 0], [0.05, 0, 2.9]], "born_charges_e": [{"site": "Gd", "mean": 3.84, "tensor": [[4.18, 0, 0.17], [0, 4.02, 0], [0.19, 0, 3.31]]}, {"site": "Si", "mean": 3.52, "tensor": [[3.54, 0, -0.01], [0, 3.34, 0], [-0.07, 0, 3.68]]}, {"site": "O1", "mean": -2.02, "tensor": [[-3.34, 0, 0.57], [0, -1.25, 0], [0.52, 0, -1.46]]}, {"site": "O2", "mean": -2.14, "tensor": [[-1.65, 0, -0.71], [0, -2.19, 0], [-0.65, 0, -2.57]]}, {"site": "O3", "mean": -2.1, "tensor": [[-2.19, 0.12, 0.13], [0.22, -2.27, 0.78], [0.14, 0.74, -1.85]]}], "infrared_active_frequencies_cm-1": [134, 154, 195, 207, 234, 283, 374, 461, 482, 488, 544, 840, 880, 902, 1064], "permittivity_that_each_adds": [0.48, 0.31, 1.41, 0.16, 1.04, 0.89, 0.05, 0.3, 0.46, 0.09, 0.07, 0.11, 0.28, 0.31, 0.09], "other_optical_frequencies_cm-1": [75, 140, 162, 195, 254, 319, 352, 389, 403, 471, 507, 651, 905, 906, 939], "highest_polar_longitudinal_frequency_cm-1": 1129}, "structure": {"cell": {"a": 6.979, "b": 9.116, "c": 4.748, "beta": 101.49}, "sites": [["Gd", "4g", 0, 0.3054, 0], ["Si", "4i", 0.2164, 0, 0.4146], ["O", "2c", 0, 0, 0.5], ["O", "4i", 0.3763, 0, 0.7136], ["O", "8j", 0.2358, 0.1469, 0.2257]], "relaxed_in": "r²SCAN", "starting_structure": "a calculated one from the Alexandria database"}, "ground_state": {"method": "r²SCAN", "program": "dft", "energy_above_hull_meV_per_atom": 9, "magnetic_order": "antiferromagnetic"}, "notes_on_the_results": {"notes": ["Of the 6.07 that the ions add to the mean permittivity, 1.41 comes from the vibration at 195 cm⁻¹ (kinetic energy 48% O, 34% Gd and 19% Si), 1.04 from that at 234 cm⁻¹ (58% O, 26% Gd and 16% Si) and 0.89 from that at 283 cm⁻¹ (71% O, 19% Gd and 11% Si). The lowest vibration that adds 0.1 or more is at 134 cm⁻¹ (81% O and 12% Gd), and adds 0.48. The polar vibrations' mean frequency, weighted by what each adds and taken over inverse squares, is 229 cm⁻¹.", "The lowest optical vibration's kinetic energy is 94% Gd, and the highest one's 87% O and 13% Si.", "The structure's symmetry forbids piezoelectricity.", "For comparison, the crystal was relaxed again and calculated wholly in PBEsol. Its volume there is 0.8% smaller. Its gap on the k-mesh is then 3.63 eV. That gives a mean electronic permittivity of 3.46 and a static one of 9.86, with the lowest vibration at 76 cm⁻¹. That relaxation, and any run in PBEsol with phonons or Berry phases, count in this record's times, but not in its values.", "The remaining notes are on the crystal's structure and ground state.", "The crystal lies 9 meV per atom above another structure of this formula, a measured one (COD 8103805) in space group P-1."]}, "run_times": {"this_property": ["r²SCAN finite-difference Γ-point phonons with their ground state (11 atoms, 75 k-points, spin-polarised): 3.1 min on 16 vCPUs (AMD EPYC).", "r²SCAN single point with Berry-phase polarisation, 20 runs (11 atoms, 80 k-points, spin-polarised): 17 to 28 s each on 4 vCPUs (AMD EPYC), summing to 8.2 min.", "HSE06 single point (11 atoms, 24 k-points, spin-polarised): 21 s on 16 vCPUs (AMD EPYC).", "HSE06 DFPT permittivity and Born charges with their ground state (11 atoms, 24 k-points, further k-points of its own for the field's response, spin-polarised): 5.1 min on 16 vCPUs (AMD EPYC).", "PBEsol single point, 2 runs (11 atoms, spin-polarised): 13 s (75 k-points) and 39 s (288 k-points) on 4 vCPUs (AMD EPYC).", "PBEsol relaxation (11 atoms, 75 k-points, spin-polarised, 5 steps): 9 s on 16 vCPUs (AMD EPYC).", "PBEsol single point with band energies, 2 runs (11 atoms, 288 k-points, spin-polarised): 13 s (bands at 24 k-points) and 22 s (bands at 114 k-points) on 16 vCPUs (AMD EPYC).", "PBEsol DFPT Γ-point phonons, permittivity and Born charges with their ground state (11 atoms, 75 k-points, further k-points of its own for the field's response, spin-polarised): 51 s on 16 vCPUs (AMD EPYC).", "Together these used 3.3 vCPU-hours."]}}